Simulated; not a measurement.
{"formula": "K2Sn2S5", "space_group": "C2/c", "property": "relaxed structure and ground state", "method": {"name": "MS2", "program": "VASP 6.6.1", "in_general": "The crystal is relaxed with density functional theory in VASP, a plane-wave PAW code, using MS2, a meta-GGA functional, with spin. DFT starts from a learned potential's guess (PET-MAD or PET-OMat) where that lies near the starting structure, and from the starting structure too where the guess goes far. A few collinear magnetic orders are tried wherever a moment survives, and the relaxation keeps the starting symmetry unless such an order lowers it. All this is at 0 K, for perfectly ordered crystals, without zero-point energy, spin–orbit coupling, a Hubbard U or long-range dispersion forces. VASP gives the energies, forces and stresses, and our own optimiser moves the atoms and the cell, with the stress corrected for the finite cutoff. In our tests, runs on one structure settled in states up to 0.17 eV per atom apart, and volumes were up to 8% too small."}, "structure": {"cell": {"a": 11.106, "b": 7.837, "c": 11.669, "beta": 108.31}, "sites": [["K", "8f", 0.2189, 0.165, 0.3167], ["Sn", "8f", 0.0938, 0.3441, 0.9418], ["S", "4e", 0, 0.8163, 0.25], ["S", "8f", 0.0189, 0.369, 0.1173], ["S", "8f", 0.196, 0.0518, 0.0377]], "relaxed_in": "MS2", "starting_structure": "a calculated one from the Materials Project", "before_relaxation": {"space_group": "C2/c", "cell": {"a": 11.124, "b": 7.84, "c": 11.684, "beta": 108.38}, "sites": [["K", "8f", 0.2193, 0.165, 0.3168], ["Sn", "8f", 0.0939, 0.3439, 0.9422], ["S", "4e", 0, 0.8164, 0.25], ["S", "8f", 0.0191, 0.3687, 0.1175], ["S", "8f", 0.1964, 0.0512, 0.0379]]}}, "values": {"volume_Å3_per_atom": 26.78, "density_g_per_cm3": 3.28, "formation_energy_eV_per_atom": -0.873, "band_gap_eV": 1.9, "least_direct_gap_eV": 2.14, "magnetic_order": "none"}, "notes_on_the_results": {"notes": ["Relaxed K₂Sn₂S₅: space group C2/c, 18 atoms in the primitive cell, 26.78 Å³ per atom, 3.28 g/cm³", "Neighbours: K has 8 S at 3.11 to 3.65 Å [1 more S at 4.02 Å]. Sn has 5 S at 2.41 to 2.64 Å [SnS₅ trigonal bipyramid]. S1 has 2 Sn at 2.49 Å (119° apart) and 4 K (2 at 3.58 and 2 at 3.65 Å). S2 has 2 Sn at 2.45 and 2.56 Å (96° apart) and 3 K (1 at 3.11, 1 at 3.38 and 1 at 3.61 Å). S3 has 2 Sn at 2.41 and 2.64 Å (91° apart) and 3 K (1 at 3.16, 1 at 3.31 and 1 at 3.46 Å). The shortest Sn–Sn distance is 3.62 Å and K–Sn 3.86 Å.", "Formation energy: −0.873 eV per atom, from bcc K (space group Im-3m), white Sn (space group I4_1/amd; MS2 puts this form 43 meV per atom lower than grey Sn) and orthorhombic S₈ (space group Fddd).", "Magnetism: no moments survive from a start with parallel spins.", "Band gap (MS2): 1.90 eV, indirect, from the zone-boundary point k = (1, 0, 0) to Γ. The least direct gap is 2.14 eV, at Γ. Here k is in the reciprocal axes of the conventional cell."]}, "run_times": {"this_calculation": ["VASP, MS2 single point (18 atoms, 15 k-points, spin-polarised, light settings): 6.7 min on 4 vCPUs (AMD EPYC).", "VASP, MS2 single point (18 atoms, 48 k-points): 10 min on 16 vCPUs (Intel Xeon).", "The learned potential PET-OMat, finite-difference Hessian to precondition DFT's relaxation (18 atoms): 7 s on 4 vCPUs (AMD EPYC).", "VASP, MS2 relaxation (18 atoms, 15 k-points, 3 steps): 6.8 min on 16 vCPUs (AMD EPYC).", "VASP, MS2 single point with band energies (18 atoms, 24 k-points, bands at 72 k-points): 14 min on 16 vCPUs (AMD EPYC).", "Together these used 8.7 vCPU-hours."]}}